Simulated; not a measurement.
{"material": "amorphous Sn₇₁W₁₆Zn₁₃ oxide", "nominal_atomic_percent": {"O": 67.0, "Sn": 23.43, "W": 5.28, "Zn": 4.29}, "how_its_cells_were_made": "The learned potential PET-MAD-S 1.6 cooled 6 melts of about 99 atoms (starting temperature 3200 to 3600 K) at 70 to 79 K/ps, with its pressure corrected to DFT's, to 45% of their starting temperature, and then to 300 K in a few ps. VASP, in r²SCAN+rVV10 without spin, then relaxed each glass's atoms and volume at 0 K. Springs kept the hot anions from pairing. So fast a quench leaves more disorder than a real glass has, and the composition may really crystallise or unmix.", "cell": "Number 6 of 6. One cell's values scatter about the glass's.", "atoms_in_the_cell": {"O": 66, "Sn": 23, "W": 5, "Zn": 5}, "structure": {"method": "A learned potential's quench, last relaxed in r²SCAN+rVV10 by our DFT code.", "cubic_cell_side_angstrom": 10.855, "positions_angstrom": {"O": [[4.81, 5.52, 6.44], [4.06, 8.26, 7.89], [7.53, 2.16, 3.38], [1.95, 9.45, 5.96], [10.81, 10.6, 6.88], [6.92, 5.17, 10.8], [7.29, 9.72, 7.75], [8.39, 5.87, 4.86], [7.38, 9.2, 4.01], [1.47, 10.31, 9.11], [5.49, 2.89, 9.72], [4.07, 9.01, 3.88], [9.76, 8.22, 8.8], [3.54, 5.68, 3.43], [9.79, 2.28, 8.11], [8.15, 6.64, 2.07], [6.64, 7.85, 9.6], [1.12, 7.57, 7.8], [8.72, 8.76, 5.91], [5.56, 0.21, 1.81], [9.56, 4.56, 10.22], [4.44, 2.49, 7.5], [10.64, 0.89, 4.61], [0.63, 9.94, 1.09], [2.51, 1.36, 5.85], [5.15, 10.61, 5.89], [1.16, 4.9, 4.86], [4.79, 5.34, 8.93], [1.86, 10.66, 3.64], [5.93, 8.17, 6.07], [2.93, 3.56, 10.55], [0.6, 4.58, 1.32], [2.43, 3.48, 2.67], [7.09, 5.7, 7.65], [9.19, 3.5, 5.34], [7.68, 0.61, 5.83], [8.65, 0.24, 2.09], [1.98, 7.21, 2.2], [1.49, 2.4, 8.11], [2.58, 0.98, 1.36], [2.28, 4.89, 7.27], [10.08, 9.02, 3.22], [7.53, 3.12, 8.2], [10.56, 7.21, 5.44], [3.49, 9.31, 1.36], [4.43, 1.56, 3.74], [5.05, 3.01, 1.36], [8.89, 4.01, 2.52], [10.51, 6.4, 2.87], [10.62, 1.98, 2.08], [10.3, 7.14, 0.24], [0.34, 2.25, 10.37], [10.19, 5.15, 7.69], [6.01, 4.76, 3.33], [5.86, 8.19, 2.04], [4.65, 6.29, 0.88], [8.01, 8.82, 0.67], [6.32, 3.1, 5.74], [9.35, 0.09, 9.51], [1.9, 8.05, 10.39], [3.84, 0.57, 9.96], [2.89, 7.06, 5.53], [7.97, 2.37, 0.48], [1.17, 5.52, 9.63], [3.69, 3.63, 5.07], [6.85, 0.23, 10.12]], "Sn": [[7.1, 9.84, 2.14], [0.28, 8.14, 1.79], [3.97, 7.52, 2.41], [5.41, 1.33, 0.08], [8.05, 9.44, 9.62], [0.18, 0.84, 8.71], [1.57, 2.75, 1.01], [4.82, 4.49, 10.76], [4.62, 1.77, 5.71], [9.55, 5.39, 1.21], [5.81, 3.98, 7.64], [6.7, 7.01, 0.66], [0.2, 3.79, 8.91], [3.9, 8.78, 5.96], [2.38, 10.23, 10.82], [7.54, 4.04, 4.27], [5.61, 7.04, 7.96], [3.7, 10.78, 2.78], [10.5, 8.6, 6.9], [4.39, 3.65, 3.15], [1.51, 5.34, 2.94], [10.2, 5.21, 5.75], [8.92, 7.61, 4.05]], "W": [[1.26, 0.22, 5.36], [0.66, 7.2, 9.5], [7.08, 9.8, 5.98], [8.76, 2.12, 2.03], [3.09, 5.29, 5.82]], "Zn": [[3.21, 2.27, 8.99], [10.75, 0.07, 2.69], [8.46, 2.25, 6.64], [8.09, 4.92, 9.09], [8.12, 1.71, 9.43]]}}, "density": {"method": "The volume that VASP's r²SCAN+rVV10 gave after the learned potential's quench.", "known_error": "It was 4% from the measured density (root mean square) in 45 oxide glasses and dense films.", "g_per_cm3": 6.53}, "thermal_conductivity": {"method": "Calculated by the harmonic theory of Allen and Feldman, in r²SCAN+rVV10 without spin, by our plane-wave PAW DFT code. That relaxed the cell's atoms again at its volume, to 0.003 eV/Å, and found its force constants by perturbation theory, at 500 eV and Γ. They were interpolated to 4×4×4 wavevectors, with the long-ranged forces of the Born charges. A mode's diffusivity sums its couplings to the others by the heat flux, and we gave that sum's delta function a Gaussian's standard deviation of 1.1 meV, which is four spacings of the lower half of the modes. The modes have Bose–Einstein statistics, and the structure is frozen at every temperature. Anharmonicity, the long free paths of sound waves, any electrons' heat and a film's interfaces are left out.", "known_error": "It usually reads low, and it failed its check on films. For about 55 bulk oxide glasses at room temperature, it gave a median 0.8 of the measured value, and 0.65 to 1.1 for eight in ten. About a quarter of those were measured as diffusivities, which we multiplied by our own heat capacities. For 19 oxide and nitride films the median was 0.8 too, but that range was 0.5 to 1.6, and it predicted the changes between one laboratory's films no better than assuming none. In–Zn and In–Ga–Zn oxides read 0.45 to 0.75, and no oxide of Hf or Zr could be checked. Other temperatures are nearly unchecked, and the cold values can be much lower still, as Si₃N₄'s was at 100 K.", "at_300_k_w_per_m_k": 0.731, "along_x_y_and_z_at_300_k_w_per_m_k": [0.707, 0.76, 0.725], "by_temperature_w_per_m_k": {"100 K": 0.402, "150 K": 0.531, "200 K": 0.622, "250 K": 0.685, "300 K": 0.731, "400 K": 0.787, "500 K": 0.818, "600 K": 0.837}}, "dielectric_response": {"method": "Perturbation theory in r²SCAN+rVV10 by our DFT code, on a shifted 2×2×2 mesh, with the ions' part from the harmonic modes at Γ. One soft mode can dominate that part in a cell.", "known_error": "These weren't themselves checked against measurements. In 356 oxide cells both constants were a median 2% above those of a method in VASP, whose static constant erred by about 25% against measured oxides. That one was 1.6 to 1.8 times too high for five of nine films with much La or Zr, and only 0.4 to 0.6 of the four highest measured constants, those of Nb₂O₅, SrTa₂O₆, LaLuO₃ and a bismuth borate.", "electronic_dielectric_constant": 4.24, "static_dielectric_constant": 14.6, "mean_born_charges_e": {"O": -2.06, "Sn": 4.21, "W": 5.56, "Zn": 2.29}}, "run_times": ["r²SCAN+rVV10 relaxation, perturbation theory with a field and Allen–Feldman sums in our DFT code (99 atoms): 601 s on 16 vCPUs (AMD EPYC)."]}